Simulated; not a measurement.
{"formula": "PdAg3", "space_group": "I4/mmm", "property": "optical response and colour of a metal", "method": {"name": "r²SCAN", "program": "dft", "known_error": "In our tests on 21 metals, its reflectance near 633 nm missed the measured one by 4 percentage points in the median, but by 19 to 28 in copper, TiN and AuAl₂, and in an earlier test by 38 in VN."}, "notes": ["The spectrum is that of independent particles, without local fields or spin–orbit coupling. The free electrons' damping isn't calculated, but taken as 0.1 eV. The transitions between bands are smeared by 0.1 eV, and their lifetimes, which would smooth peaks and dips, are left out.", "A reflectance is a flat surface's at normal incidence, and the colour is that of its mirror reflection in daylight. They and ε are means over polarisations. The film is free-standing and has that mean ε, and the sunlight is AM1.5G. The sphere is far smaller than the wavelength, and a value for a range is a mean over photon energy.", "r²SCAN puts the filled d bands of Ag too high, so any transitions from them begin too low, in a true metal by some tenths of an eV.", "The lowest plasmon is taken as the first energy at which ε₁ rises through zero with an ε₂ under 2, or under 5 if that zero is sharp."], "structure": {"cell": {"a": 4.075, "c": 7.993}, "sites": [["Pd", "2a", 0, 0, 0], ["Ag", "2b", 0, 0, 0.5], ["Ag", "4d", 0, 0.5, 0.25]], "relaxed_in": "r²SCAN", "starting_structure": "a calculated one from the Materials Project"}, "values": {"unscreened_plasma_energy_of_free_electrons_eV": 7.45, "least_unscreened_plasma_energy_over_polarisations_eV": 7.31, "polarisation_of_plasmon_and_onset": "none, as they are those of the mean ε", "lowest_plasmon_eV": null, "interband_onset_eV": null, "reflectance_percent": {"450 nm": 51, "550 nm": 56, "633 nm": 63, "650 nm": 64}, "permittivity_at_633_nm": {"ε1": -7.8, "ε2": 10}, "interband_ε2": {"0.5 eV": 5.6, "0.75 eV": 5.4, "1 eV": 14, "1.25 eV": 6.0, "1.5 eV": 7.1, "2 eV": 9.5, "3 eV": 7.7, "5 eV": 3.9}, "plasmonic_quality_−ε1/ε2_at_633_nm": 0.75, "colour_CIELAB": {"L*": 80, "a*": 3, "b*": 6, "C*": 6}, "sunlight_absorbed_by_an_opaque_piece_percent": 29, "daylight_through_a_10_nm_film_percent": 39, "width_of_hyperbolic_range_eV": 0.0, "absorption_of_a_small_sphere_in_water_um2_per_um3": {"400 to 700 nm": 28, "700 to 1350 nm": 5.0}, "mean_interband_ε2_from_800_to_2500_nm": 7.5}, "ground_state": {"method": "r²SCAN", "program": "dft", "energy_above_hull_meV_per_atom": 0, "magnetic_order": "none"}, "notes_on_the_results": {"notes": ["The free electrons' plasma energy is 7.45 eV (7.3 across c and 7.7 along c). The mean ε₁ first rises through zero at 6.45 eV, but with an ε₂ of 2.6 that is too damped to count as a plasmon. With such a loss a zero counts only if its width is under a fifth of its energy, and this one's width is 4.52 eV. The mean ε has no plasmon up to 24 eV.", "Up to 8 eV, the mean ε₂ of the transitions between bands has local peaks of 14 at 1.0 eV and 9.9 at 1.8 eV. It is already over 1 at 0.3 eV, the lowest energy that is looked at, so no onset is given.", "The absorption of a small sphere of it in water has no strong, clear peak between 0.5 and 5 eV, but rises to 100 μm² per μm³ by 5 eV. The sphere's plasmon needs ε₁ near −3.5 and a small ε₂."]}, "run_times": {"this_property": ["r²SCAN single point with independent-particle optics (4 atoms, 864 k-points, 26 empty bands, k·p interpolation between the k-points): 3.5 min on 4 vCPUs (AMD EPYC)."]}}